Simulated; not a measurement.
{"formula": "Na2PdRh2Se6", "space_group": "C2/m", "property": "refractive index and optical absorption", "method": {"name": "r²SCAN by independent particles, moved to HSE06's gap, without excitons, local fields, phonons or spin–orbit coupling", "program": "dft", "known_error": "In our tests on 54 crystals with direct gaps over 1.2 eV, it missed the refractive index measured below the gap by 3% on average, while Abbe numbers were about a quarter too high, and absorption near the edge was often only half the measured."}, "notes": ["The onsets share the error of HSE06's gap. In our tests on 13 compounds of Ru, Rh or Os without moments, to which it gave under 2.3 eV, HSE06's gap was always wider than the measured one, by 0.35 eV on average.", "Coordinates of k are in the reciprocal axes of the conventional cell."], "structure": {"cell": {"a": 6.466, "b": 11.231, "c": 7.08, "beta": 107.39}, "sites": [["Na", "4g", 0, 0.163, 0], ["Pd", "2c", 0, 0, 0.5], ["Rh", "4h", 0, 0.3323, 0.5], ["Se", "4i", 0.2726, 0, 0.3075], ["Se", "8j", 0.2295, 0.168, 0.6892]], "relaxed_in": "r²SCAN", "starting_structure": "a calculated one from the Alexandria database"}, "values": {"refractive_index_at_long_wavelengths": 3.59, "electronic_permittivity": 12.9, "refractive_index_at_589_nm": 3.37, "refractive_index_at_589_nm_by_polarisation": {"nearly perpendicular to the ab plane": 2.33, "along b": 3.64, "at 5° from a": 3.97}, "birefringence_at_long_wavelengths": 0.91, "birefringence_at_589_nm": 1.648, "abbe_number": null, "onset_of_direct_absorption_at_1_per_μm_eV": 1.33, "onset_above_band_gap_eV": 0.26, "onset_of_direct_absorption_at_10_per_μm_eV": 1.44, "direct_absorption_at_589_nm_per_μm": 43, "efficiency_of_an_ideal_solar_cell_0.5_μm_thick_by_direct_absorption_percent": 25.1}, "ground_state": {"method": "r²SCAN", "program": "dft", "energy_above_hull_meV_per_atom": 21, "magnetic_order": "none"}, "notes_on_the_results": {"notes": ["Every transition is moved up by 0.50 eV, which makes the least direct gap 1.33 eV, as in HSE06. The band gap in HSE06 is 1.07 eV, and without phonons nothing is absorbed between the two.", "The transition across r²SCAN's least direct gap, at a point near k = (0.25, 0.71, 0.22), is weak: its Kane energy 2|p|²/m is 0.30 eV, as a mean over polarisations. The first transition at that point whose mean Kane energy is 1 eV or more lies 0.65 eV higher.", "The polarisations' onsets lie close together: their spread, from where one reaches 1 per μm to where all do, is 0.02 eV.", "Up to 8 eV, the mean ε₂, smoothed by 0.1 eV, has peaks of 16 at 1.9 eV, 14 at 3.3 eV and 5.2 at 5.9 eV.", "Light of 589 nm lies above the direct gap, so the index there is the real part of a complex one, which we haven't tested and which can change fast with the wavelength. The mean index doesn't rise from 656 nm to 486, where it is 4.01 and 3.52, so it has no Abbe number.", "Sunlight (AM1.5G) offers 44.8 mA/cm² above the band gap of 1.07 eV, of which a film 500 nm thick on a mirror, with no reflection at its front, absorbs 35.2 by direct transitions. With only the radiative loss of a perfect absorber with that gap, a film's efficiency would be 25.1%.", "The remaining notes are on the crystal's structure and ground state.", "At its size, the gap in r²SCAN is typically 20 to 40% too narrow, by our tests, and can be under half the real one."]}, "run_times": {"this_property": ["HSE06 single point with band energies (11 atoms, 80 k-points, bands at 12 k-points): 34 s on 16 vCPUs (Intel Xeon).", "HSE06 single point (11 atoms, 80 k-points): 29 s on 16 vCPUs (Intel Xeon).", "r²SCAN single point with independent-particle optics (11 atoms, 180 k-points, 145 bands, k·p interpolation between the k-points): 2.6 min on 4 vCPUs (Intel Xeon).", "r²SCAN single point with independent-particle optics (11 atoms, 180 k-points, 1 k-point for the optics, 32 empty bands): 71 s on 4 vCPUs (Intel Xeon).", "Together these used 32 vCPU-minutes."]}}